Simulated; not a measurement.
{"formula": "GeSiON2", "space_group": "P2_1", "property": "spontaneous polarisation and its reversal", "method": {"name": "r²SCAN, by the Berry phase along a path from a relaxed non-polar structure, at 0 K", "program": "The DFT code, with our own scripts for that structure, the path, the branch and the barrier", "known_error": "No measurement tests this route's polarisation, but those of 22 ferroelectric phases were typically 28% from the measured ones in our tests."}, "notes": ["The polarisation by this route is the change from the reference, a non-polar structure halfway to the reversed crystal, on the one branch that the Berry phase follows over 7 points of a path from there to the crystal, which are interpolated and not relaxed. It is the charge that this route carries, and one that moves other atoms, or turns whole molecules, can give another size or the opposite sign.", "The reference was relaxed with its symmetry held, and is given with its own axes, origin and order of sites.", "The reference is the top of the path. Another route could be easier.", "Of four far references that were found, DFT was given only the two that a learned potential, PET-OMat, chose after relaxing each itself. No value here is the potential's.", "References were sought only in the crystal's primitive cell. An antipolar order that needs a larger cell wasn't tried, and could lie far lower, even below the crystal.", "The remaining notes are on the crystal's structure and ground state.", "The gap in r²SCAN is typically 20 to 30% too narrow, by our tests."], "caution": "Some of these results are doubtful; see the notes after them.", "values": {"spontaneous_polarisation_μC_per_cm2": null, "switching_barrier_upper_bound_meV_per_atom": 323, "polar_well_depth_upper_bound_meV_per_atom": null, "ideal_switching_field_upper_bound_MV_per_cm": 246, "polarisation_by_this_route_μC_per_cm2": 57.6, "its_components_along_the_axes_μC_per_cm2": {"b": -57.6}, "quanta_between_branches_μC_per_cm2": {"b": 62.3}, "shifts_along_the_polarisation_Å": {"Ge": -0.34, "Si": -0.33, "O": 0.0, "N1": -0.87, "N2": -0.77}, "reference_band_gap_eV": 2.5, "reference_energy_above_the_crystal_meV_per_atom": 323, "reference_structure": {"space_group": "C222_1", "cell": {"a": 5.118, "b": 9.426, "c": 5.007}, "sites": [["Ge", "4b", 0, 0.0771, 0.25], ["Si", "4b", 0, 0.4322, 0.25], ["O", "4b", 0, 0.2611, 0.25], ["N", "4a", 0.2288, 0, 0], ["N", "4a", 0.7092, 0, 0]]}}, "structure": {"cell": {"a": 5.355, "b": 4.981, "c": 5.374, "beta": 116.65}, "sites": [["Ge", "2a", 0.0245, 0, 0.177], ["Si", "2a", 0.3326, 0.4985, 0.4774], ["O", "2a", 0.2353, 0.4326, 0.7171], ["N", "2a", 0.0929, 0.3566, 0.1696], ["N", "2a", 0.3498, 0.8371, 0.4203]], "relaxed_in": "r²SCAN", "starting_structure": "a calculated one from the Materials Project"}, "ground_state": {"method": "r²SCAN", "program": "dft", "energy_above_hull_meV_per_atom": 50, "magnetic_order": "none"}, "notes_on_the_results": {"notes": ["The polarisation is given as this route's and not as the crystal's, since a path with a barrier of over 300 meV per atom doesn't show that a field could reverse the crystal.", "The shifts of the crystal's sites run from the reference to the crystal, and are measured from the mean of the O atoms. The largest shift in any direction is 1.08 Å, of N.", "The ideal field comes from the path's steepest slope of the energy against the polarisation, with the whole crystal turning over at once. That is 3.5 times the path's mean slope, against 1.5 in a simple double well. Much of it may therefore arise because the points between the ends aren't relaxed. Real crystals switch at far lower fields, by moving the walls between domains, if they don't break down first.", "The path has a gap at every point that was calculated.", "Another reference, in space group P2_1/m, lies 348 meV per atom above the crystal. Its unrelaxed path's barrier is 348 meV per atom. By that route the polarisation would be 129 μC/cm² along +b, since other atoms end in other places, and so more or less charge is carried across the crystal.", "Another reference, in space group C2/m, lies 455 meV per atom above the crystal. Its unrelaxed path's barrier is 599 meV per atom. It gives the same polarisation.", "The reference lies so high that it says little of how firmly the crystal is polar, and no depth is given for the polar well.", "The search went on to far references, which take a large shear, or a shift of over 1.2 Å for some atom or 0.56 Å as a root mean square. Their paths' values are printed only for comparison, since a real crystal may well not switch by so long a route.", "A far one, in space group C222_1, lies 96.3 meV per atom above the crystal. Its unrelaxed path's barrier is 1018 meV per atom, and it carries 120 μC/cm²."]}, "run_times": {"this_property": ["r²SCAN relaxation, 8 runs (10 atoms): from 8 s (80 k-points, 2 steps) to 23 s (72 k-points, 15 steps) on 4 vCPUs (AMD EPYC), summing to 2.0 min.", "r²SCAN relaxation, 4 runs (10 atoms): from 8 s (384 k-points, 2 steps) to 14 s (7×7×7 k-mesh, 2 steps) on 16 vCPUs (AMD EPYC), summing to 44 s.", "r²SCAN single point, 3 runs (10 atoms): from 11 s (320 k-points) to 14 s (336 k-points) on 4 vCPUs (AMD EPYC), summing to 38 s.", "r²SCAN single point with band energies, 7 runs (10 atoms): from 8 s (96 k-points, bands at 13 k-points) to 23 s (96 k-points, bands at 101 k-points) on 4 vCPUs (AMD EPYC), summing to 84 s.", "r²SCAN single point with band energies (10 atoms, 90 k-points, bands at 258 k-points): 8 s on 16 vCPUs (AMD EPYC).", "r²SCAN single point with Berry-phase polarisation, 24 runs (10 atoms): from 9 s (175 k-points) to 19 s (6×6×6 k-mesh) on 4 vCPUs (AMD EPYC), summing to 5.4 min.", "r²SCAN single point with Berry-phase polarisation, 7 runs (10 atoms, 9×9×9 k-mesh): 13 to 22 s each on 16 vCPUs (AMD EPYC), summing to 2.2 min.", "The learned potential PET-OMat, screening of polarisation-switching paths (10 atoms, 4 paths): 17 s on 4 vCPUs (Intel Xeon).", "Together these used 89 vCPU-minutes."]}}